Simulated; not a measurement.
{"formula": "Ca6IrAu", "space_group": "P-31c", "property": "Mössbauer parameters", "of": {"nucleus": "197Au"}, "method": {"name": "r²SCAN", "program": "dft", "known_error": "Those of linear gold(I) were 11 to 38% too small, and those of square-planar gold(III) up to 1.9 mm/s off, most of all where the measured one is near zero."}, "notes": ["Spin–orbit coupling is left out, which can move the gradients at and beside Ir and Au. In our tests it moved some heavy elements' by next to nothing, and Bi's in Bi₂Se₃ by over half.", "The line was fitted to shifts from −1.47 to +2.45 mm/s, so one outside that range may be further off."], "values": {"sites": {"Au": {"isomer_shift_mm_per_s": null, "quadrupole_splitting_mm_per_s": 0.36, "Vzz_1e21_V_per_m2": 3.38, "asymmetry": 0, "Vzz_axis": "along c"}}}, "structure": {"cell": {"a": 6.953, "c": 13.498}, "sites": [["Ca", "12i", 0.0004, 0.3228, 0.62], ["Ir", "2b", 0, 0, 0], ["Au", "2c", "1/3", "2/3", 0.25]], "relaxed_in": "r²SCAN", "starting_structure": "a calculated one from the Alexandria database"}, "ground_state": {"method": "r²SCAN", "program": "dft", "energy_above_hull_meV_per_atom": 47, "magnetic_order": null}, "notes_on_the_results": {"notes": ["The parameters are for atoms at rest. Velocities are for the γ ray of 77.3 keV. The splitting has the sign of eQVzz, for the ground level's tabulated quadrupole moment Q of +547 mb (Stone, IAEA, INDC(NDS)-0833, 2021).", "At Au the isomer shift comes out as +8.54 mm/s.", "By Löwdin's projections in the DFT code, Au's d orbitals hold 9.69 electrons, and dxy + dx²−y² − (dxz + dyz)/2 − dz² is +0.01, with z along the axis of Vzz. These counts move charge from anions to cations, so they compare only between sites with like neighbours, and to about 0.03 electron. A positive imbalance makes Vzz more positive, but uneven p orbitals, which aren't counted, often outweigh it.", "The isomer shift is against a source in Pt, from the density at the nucleus by a straight line that is fitted to the measured shifts of 12 sites. It misses those by nearly a fifth of their range, so the shift isn't given as a value."]}, "run_times": {"this_property": ["r²SCAN single point with electric field gradients (16 atoms, 405 k-points): 3.4 min on 4 vCPUs (Intel Xeon).", "r²SCAN single point with electric field gradients on a coarser k-mesh as a check (16 atoms, 196 k-points): 58 s on 4 vCPUs (Intel Xeon).", "r²SCAN single point (16 atoms, 196 k-points): 12 s on 16 vCPUs (AMD EPYC).", "Together these used 21 vCPU-minutes."]}}